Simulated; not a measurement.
{"formula": "Sc5HfAg4", "space_group": "P4/mmm", "property": "plasma frequency and Fermi velocity", "method": {"name": "r²SCAN", "program": "The DFT code and BoltzTraP2 26.3.1", "known_error": "In our tests on 28 metals, its plasma frequencies missed the measured ones by 13% in the median and were mostly too high, most of all in the magnets Fe and FeSn, at 1.7 and 2.6 times the measured."}, "notes": ["BoltzTraP2 interpolated the bands from 1624 irreducible k-points. The sums over the Fermi surface are at 300 K, without spin–orbit coupling. The plasma frequency is Drude's, unscreened. All electrons are taken to have one mean free path λ, which isn't calculated. Correlations that make electrons heavier are left out."], "values": {"plasma_frequency_eV": 3.62, "rms_fermi_velocity_1e5_m_per_s": 3.6, "resistivity_times_mean_free_path_1e-16_ohm_m2": 14.6, "lowest_plasma_frequency_eV": 2.19, "highest_plasma_frequency_eV": 4.16, "resistivity_times_mean_free_path_along_best_axis_1e-16_ohm_m2": 11.5, "resistivity_times_mean_free_path_along_worst_axis_1e-16_ohm_m2": 31.2}, "structure": {"cell": {"a": 3.342, "c": 18.416}, "sites": [["Sc", "1a", 0, 0, 0], ["Sc", "2g", 0, 0, 0.1909], ["Sc", "2g", 0, 0, 0.3846], ["Hf", "1d", 0.5, 0.5, 0.5], ["Ag", "2h", 0.5, 0.5, 0.0948], ["Ag", "2h", 0.5, 0.5, 0.287]], "relaxed_in": "r²SCAN", "starting_structure": "a calculated one from the Alexandria database"}, "ground_state": {"method": "r²SCAN", "program": "dft", "energy_above_hull_meV_per_atom": 27, "magnetic_order": "none"}, "notes_on_the_results": {"notes": ["The plasma frequency is 4.16 eV in the ab plane and 2.19 along c, with a root mean square of 3.62. On their own k-mesh, these sums have 0.80 states per eV and atom at the Fermi level.", "The resistivity times λ is 11.5 × 10⁻¹⁶ Ω m² in the ab plane and 31.2 along c, with a harmonic mean of 14.6."]}, "run_times": {"this_property": ["r²SCAN single point with band energies (10 atoms, 288 k-points, bands at 56 k-points): 25 s on 4 vCPUs (Intel Xeon).", "r²SCAN single point with band energies, 9 runs (10 atoms, 288 k-points): from 8 s (bands at 126 k-points) to 29 s (bands at 812 k-points) on 16 vCPUs (AMD EPYC), summing to 3.1 min.", "BoltzTraP2, band interpolation and Boltzmann transport, 5 runs (10 atoms, 10 bands): from 3 s (56 irreducible k-points) to 24 s (1,624 irreducible k-points) on 4 vCPUs, summing to 45 s.", "Together these used 55 vCPU-minutes."]}}